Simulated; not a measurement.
{"material": "In(101) on Al₂O₃(01−12) (corundum structure)", "family": "metal films on oxides and halides", "design": {"metal": "In(101)", "substrate": "Al2O3(01-12)"}, "interface": "In(101) on Al₂O₃(01−12) (corundum structure)", "metal_structure": "body-centred tetragonal", "model": "A clean film on a clean face, at 0 K. It is strained to a common cell with at least six of its atoms to a layer, and never to a smaller one or a multiple of that, even where the two lattices match, so it usually meets the face at many different sites. The work of adhesion is the work to part them, or twice the metal's surface energy if that is less. The contact angle follows from it by the Young–Dupré equation.", "method": "r²SCAN+rVV10 with PAW at 450 eV, in the DFT code. The learned potential PET-MAD searched for the face's reconstruction and the film's placing, and DFT relaxed the lowest that it found, with the ceramic's lower half held and the film's outer layers rigid. There is no dipole correction. Each material's crystal and surface energy, and an insulator's band edges, were calculated once beforehand, and aren't among this design's timed runs.", "check_against_measurements": {"summary": "The work of adhesion was compared with published wetting, mostly read at second hand (Harding 1970, Ogino 1973, Li 1992, Gladkikh 2015, and others). Nearly all is of liquid drops, whose works were divided by 0.78, the median ratio of the liquids' measured tensions to the calculated surface energies. On 46 pairs, changes were 0.73 J/m² off, against 0.84 for predicting none, but changes of substrate alone were no better than predicting none, and Fe, Co and Ni on silica came out about 1 J/m² too low. So the least change is supported only for a change of metal. A single contact angle, fitted to all pairs, does better, at 0.60. Pairs that reacted in the laboratory were left out, though some are allowed here, such as Ti on MgO. The angle was not scored, and the height and the barrier are unchecked. Three pairs that were found later, on Y₂O₃ and BaTiO₃, were missed by 0.4 to 0.6 J/m², and leave those figures nearly as they are. Only 16 of the listed crystals were compared, so the rest are unchecked, as are films of Sb, Bi and compounds.", "properties": {"work of adhesion": {"bar": "missed, with an error in a change of 0.73 J/m² where at most 0.45 was allowed, and 73% of signs right where 80% were needed", "least_change_taken_as_resolved": "0.8 J/m²"}}, "failed": {"a work of adhesion's change between two substrates": "an error in a change of 0.68 J/m², against a bar of 0.45 and 0.60 for predicting no change"}}, "caution": "Some of these results are doubtful; see the notes after them.", "work_of_adhesion_J_per_m2": 0.57, "work_to_part_J_per_m2": 0.57, "work_to_part_before_sides_relax_J_per_m2": 0.76, "work_to_part_by_PET_MAD_J_per_m2": 0.25, "contact_angle_degrees": 84, "metal_surface_energy_J_per_m2": 0.52, "ceramic_surface_energy_mean_of_both_faces_J_per_m2": 2.17, "first_layer_above_highest_ceramic_atom_angstrom": 2.47, "first_layer_to_nearest_ceramic_atom": {"In–O": {"least_angstrom": 2.39, "mean_angstrom": 2.86}, "In–Al": {"least_angstrom": 3.0, "mean_angstrom": 3.27}}, "in_the_top_angstrom_of_a_cell_of_the_bare_face": "4 O and 2 Al", "area_angstrom2": 97.3, "film_principal_strains": [0.0408, -0.0155], "angle_as_laid_between_film_shortest_in_plane_bond_and_face_shortest_repeat_degrees": 72.8, "k_mesh": [4, 2, 1], "electron_barrier_with_HSE06_edges_eV": 3.6, "ceramic_HSE06_gap_on_its_mesh_eV": 8.16, "barrier_range_over_the_middle_atoms_eV": 0.16, "barrier_definition": "The bulk's HSE06 conduction edge, lined up on the electrostatic potential at the slab's middle atoms, less the slab's r²SCAN+rVV10 Fermi level. The range is the span of those atoms' line-ups. That span is between single sites of a thin, relaxed slab, and isn't the mean's error. In 173 test designs the innermost atoms alone moved the mean by at most about 0.25 eV.", "bulk_HSE06_and_r2SCAN_edges_seconds_on_16_CPUs": 27, "structure_relaxed_by_PET_MAD": {"cell_angstrom": [[4.752, 5.12, 0.0], [-9.504, 10.241, 0.0], [0.0, 0.0, 30.696]], "elements": ["O", "O", "O", "O", "O", "O", "O", "O", "Al", "Al", "Al", "Al", "Al", "Al", "Al", "Al", "O", "O", "O", "O", "O", "O", "O", "O", "Al", "Al", "Al", "Al", "Al", "Al", "Al", "Al", "O", "O", "O", "O", "O", "O", "O", "O", "O", "O", "O", "O", "O", "O", "O", "O", "Al", "Al", "Al", "Al", "Al", "Al", "Al", "Al", "O", "O", "O", "O", "O", "O", "O", "O", "Al", "Al", "Al", "Al", "Al", "Al", "Al", "Al", "O", "O", "O", "O", "O", "O", "O", "O", "O", "O", "O", "O", "O", "O", "O", "O", "Al", "Al", "Al", "Al", "Al", "Al", "Al", "Al", "O", "O", "O", "O", "O", "O", "O", "O", "Al", "Al", "Al", "Al", "Al", "Al", "Al", "Al", "O", "O", "O", "O", "O", "O", "O", "O", "In", "In", "In", "In", "In", "In", "In", "In", "In", "In", "In", "In", "In", "In", "In", "In", "In", "In", "In", "In", "In", "In", "In", "In", "In", "In", "In", "In", "In", "In", "In", "In", "In", "In", "In", "In", "In", "In", "In", "In"], "positions_angstrom": [[-3.142, 9.134, 5.5], [-7.894, 9.134, 5.5], [1.61, 4.013, 5.5], [-3.142, 4.013, 5.5], [-3.987, 6.573, 5.5], [-3.987, 11.694, 5.5], [0.765, 1.453, 5.5], [0.765, 6.573, 5.5], [-2.511, 5.68, 5.905], [-2.511, 10.8, 5.905], [-7.263, 10.8, 5.905], [2.241, 5.68, 5.905], [-4.618, 8.24, 5.905], [-4.618, 13.361, 5.905], [0.134, 3.12, 5.905], [0.134, 8.24, 5.905], [-0.93, 9.716, 6.42], [-5.682, 9.716, 6.42], [3.822, 4.595, 6.42], [-0.93, 4.595, 6.42], [-1.447, 7.155, 6.42], [-6.199, 7.155, 6.42], [-6.199, 12.276, 6.42], [-1.447, 2.035, 6.42], [-2.361, 8.597, 7.186], [-7.113, 8.597, 7.186], [2.391, 3.477, 7.186], [-2.361, 3.477, 7.186], [-4.768, 6.037, 7.186], [-4.768, 11.157, 7.186], [-0.016, 0.916, 7.186], [-0.016, 6.037, 7.186], [-3.11, 5.297, 7.635], [-3.11, 10.417, 7.635], [-7.862, 10.417, 7.635], [1.642, 5.297, 7.635], [-4.019, 7.857, 7.635], [-4.019, 12.978, 7.635], [0.733, 2.736, 7.635], [0.733, 7.857, 7.635], [-0.738, 6.122, 8.912], [-5.49, 6.122, 8.912], [-5.49, 11.243, 8.912], [-0.738, 1.002, 8.912], [-1.639, 8.683, 8.912], [-6.391, 8.683, 8.912], [3.113, 3.562, 8.912], [-1.639, 3.562, 8.912], [-4.75, 7.911, 9.304], [-4.75, 13.032, 9.304], [0.002, 2.791, 9.304], [0.002, 7.911, 9.304], [-2.378, 5.351, 9.304], [-2.378, 10.471, 9.304], [-7.13, 10.471, 9.304], [2.374, 5.351, 9.304], [-3.296, 6.793, 9.998], [-3.296, 11.913, 9.998], [1.456, 1.672, 9.998], [1.456, 6.793, 9.998], [-3.832, 9.353, 9.998], [-8.584, 9.353, 9.998], [0.92, 4.233, 9.998], [-3.832, 4.233, 9.998], [-4.75, 5.676, 10.686], [-4.754, 10.796, 10.684], [0.001, 0.557, 10.697], [0.002, 5.676, 10.688], [-2.378, 8.235, 10.696], [-7.128, 8.236, 10.685], [2.374, 3.117, 10.688], [-2.379, 3.117, 10.687], [-0.739, 7.467, 11.088], [-5.484, 7.47, 11.083], [-5.485, 12.588, 11.082], [-0.738, 2.346, 11.091], [-1.638, 10.024, 11.085], [-6.396, 10.028, 11.083], [3.111, 4.909, 11.089], [-1.639, 4.906, 11.086], [-3.094, 8.306, 12.412], [-3.096, 13.424, 12.382], [1.644, 3.166, 12.373], [1.64, 8.309, 12.373], [-4.019, 5.751, 12.381], [-4.026, 10.849, 12.372], [-8.786, 10.864, 12.409], [0.724, 5.739, 12.374], [-2.378, 10.09, 12.787], [-7.136, 10.106, 12.789], [2.376, 5.004, 12.8], [-2.362, 5.001, 12.798], [-4.748, 7.56, 12.787], [-4.748, 12.678, 12.785], [-0.008, 2.429, 12.8], [-0.017, 7.541, 12.804], [-0.942, 8.99, 13.579], [-5.681, 8.983, 13.559], [-5.675, 14.102, 13.549], [-0.934, 3.858, 13.59], [-1.445, 6.417, 13.574], [-1.45, 11.528, 13.549], [-6.207, 11.541, 13.56], [3.317, 6.439, 13.591], [-2.439, 7.894, 14.231], [-7.211, 7.877, 14.14], [2.309, 2.814, 14.11], [-2.486, 2.793, 14.099], [-4.671, 5.334, 14.105], [-4.692, 10.48, 14.108], [0.068, 0.217, 14.192], [0.11, 5.347, 14.146], [-3.177, 9.603, 14.551], [-7.886, 9.575, 14.519], [1.618, 4.463, 14.485], [-3.159, 4.465, 14.515], [-4.014, 7.032, 14.522], [-3.992, 12.141, 14.49], [0.806, 1.911, 14.549], [0.778, 7.025, 14.499], [-0.328, 12.472, 16.672], [2.137, 15.534, 16.714], [-0.632, 17.117, 17.022], [-2.427, 14.692, 16.806], [-0.891, 20.001, 17.076], [-4.022, 17.454, 16.912], [-5.465, 19.948, 17.412], [-7.768, 16.946, 17.449], [-6.121, 22.874, 17.003], [-8.522, 19.951, 17.125], [-1.112, 11.242, 19.867], [1.059, 13.746, 19.194], [-2.123, 14.28, 19.851], [0.398, 16.761, 19.865], [-2.867, 17.431, 19.854], [-5.358, 14.878, 19.985], [-6.313, 18.042, 19.953], [-3.926, 20.454, 20.002], [-7.318, 21.136, 19.872], [-5.059, 23.58, 19.875], [0.719, 11.915, 22.497], [3.095, 14.475, 22.497], [-0.232, 14.987, 22.497], [-2.608, 12.427, 22.497], [-1.182, 18.06, 22.497], [-3.558, 15.499, 22.497], [-4.509, 18.572, 22.497], [-6.885, 16.011, 22.497], [-5.459, 21.644, 22.497], [-7.835, 19.084, 22.497], [-0.892, 13.044, 25.196], [1.484, 15.604, 25.196], [-1.842, 16.116, 25.196], [-4.218, 13.556, 25.196], [-2.792, 19.188, 25.196], [-5.169, 16.628, 25.196], [-6.119, 19.7, 25.196], [-3.743, 22.26, 25.196], [-7.069, 22.772, 25.196], [-9.446, 20.212, 25.196]]}, "structure_relaxed_by_DFT": {"cell_angstrom": [[4.752, 5.12, 0.0], [-9.504, 10.241, 0.0], [0.0, 0.0, 30.696]], "elements": ["O", "O", "O", "O", "O", "O", "O", "O", "Al", "Al", "Al", "Al", "Al", "Al", "Al", "Al", "O", "O", "O", "O", "O", "O", "O", "O", "Al", "Al", "Al", "Al", "Al", "Al", "Al", "Al", "O", "O", "O", "O", "O", "O", "O", "O", "O", "O", "O", "O", "O", "O", "O", "O", "Al", "Al", "Al", "Al", "Al", "Al", "Al", "Al", "O", "O", "O", "O", "O", "O", "O", "O", "Al", "Al", "Al", "Al", "Al", "Al", "Al", "Al", "O", "O", "O", "O", "O", "O", "O", "O", "O", "O", "O", "O", "O", "O", "O", "O", "Al", "Al", "Al", "Al", "Al", "Al", "Al", "Al", "O", "O", "O", "O", "O", "O", "O", "O", "Al", "Al", "Al", "Al", "Al", "Al", "Al", "Al", "O", "O", "O", "O", "O", "O", "O", "O", "In", "In", "In", "In", "In", "In", "In", "In", "In", "In", "In", "In", "In", "In", "In", "In", "In", "In", "In", "In", "In", "In", "In", "In", "In", "In", "In", "In", "In", "In", "In", "In", "In", "In", "In", "In", "In", "In", "In", "In"], "positions_angstrom": [[-3.142, 9.134, 5.5], [-7.894, 9.134, 5.5], [1.61, 4.013, 5.5], [-3.142, 4.013, 5.5], [-3.987, 6.573, 5.5], [-3.987, 11.694, 5.5], [0.765, 1.453, 5.5], [0.765, 6.573, 5.5], [-2.511, 5.68, 5.905], [-2.511, 10.8, 5.905], [-7.263, 10.8, 5.905], [2.241, 5.68, 5.905], [-4.618, 8.24, 5.905], [-4.618, 13.361, 5.905], [0.134, 3.12, 5.905], [0.134, 8.24, 5.905], [-0.93, 9.716, 6.42], [-5.682, 9.716, 6.42], [3.822, 4.595, 6.42], [-0.93, 4.595, 6.42], [-1.447, 7.155, 6.42], [-6.199, 7.155, 6.42], [-6.199, 12.276, 6.42], [-1.447, 2.035, 6.42], [-2.361, 8.597, 7.186], [-7.113, 8.597, 7.186], [2.391, 3.477, 7.186], [-2.361, 3.477, 7.186], [-4.768, 6.037, 7.186], [-4.768, 11.157, 7.186], [-0.016, 0.916, 7.186], [-0.016, 6.037, 7.186], [-3.11, 5.297, 7.635], [-3.11, 10.417, 7.635], [-7.862, 10.417, 7.635], [1.642, 5.297, 7.635], [-4.019, 7.857, 7.635], [-4.019, 12.978, 7.635], [0.733, 2.736, 7.635], [0.733, 7.857, 7.635], [-0.738, 6.122, 8.912], [-5.49, 6.122, 8.912], [-5.49, 11.243, 8.912], [-0.738, 1.002, 8.912], [-1.639, 8.683, 8.912], [-6.391, 8.683, 8.912], [3.113, 3.562, 8.912], [-1.639, 3.562, 8.912], [-4.75, 7.911, 9.304], [-4.75, 13.032, 9.304], [0.002, 2.791, 9.304], [0.002, 7.911, 9.304], [-2.378, 5.351, 9.304], [-2.378, 10.471, 9.304], [-7.13, 10.471, 9.304], [2.374, 5.351, 9.304], [-3.296, 6.793, 9.998], [-3.296, 11.913, 9.998], [1.456, 1.672, 9.998], [1.456, 6.793, 9.998], [-3.832, 9.353, 9.998], [-8.584, 9.353, 9.998], [0.92, 4.233, 9.998], [-3.832, 4.233, 9.998], [-4.751, 5.673, 10.691], [-4.751, 10.794, 10.686], [0.001, 0.556, 10.7], [0.002, 5.675, 10.694], [-2.376, 8.234, 10.701], [-7.127, 8.235, 10.687], [2.373, 3.116, 10.692], [-2.379, 3.115, 10.693], [-0.738, 7.464, 11.08], [-5.485, 7.467, 11.075], [-5.487, 12.585, 11.07], [-0.736, 2.344, 11.079], [-1.639, 10.024, 11.077], [-6.394, 10.027, 11.072], [3.11, 4.907, 11.078], [-1.64, 4.904, 11.079], [-3.092, 8.305, 12.395], [-3.1, 13.423, 12.366], [1.647, 3.166, 12.364], [1.643, 8.299, 12.366], [-4.021, 5.747, 12.371], [-4.026, 10.852, 12.363], [-8.784, 10.86, 12.392], [0.721, 5.736, 12.37], [-2.378, 10.088, 12.792], [-7.132, 10.113, 12.78], [2.373, 5.001, 12.795], [-2.363, 4.998, 12.798], [-4.74, 7.557, 12.784], [-4.752, 12.674, 12.776], [-0.004, 2.43, 12.796], [-0.014, 7.54, 12.804], [-0.938, 8.991, 13.564], [-5.684, 8.987, 13.539], [-5.674, 14.106, 13.526], [-0.929, 3.862, 13.571], [-1.446, 6.425, 13.562], [-1.453, 11.536, 13.545], [-6.203, 11.547, 13.536], [3.316, 6.44, 13.563], [-2.444, 7.901, 14.216], [-7.214, 7.886, 14.104], [2.307, 2.811, 14.106], [-2.484, 2.793, 14.102], [-4.665, 5.338, 14.101], [-4.682, 10.477, 14.1], [0.067, 0.219, 14.165], [0.106, 5.347, 14.149], [-3.164, 9.614, 14.525], [-7.883, 9.585, 14.492], [1.622, 4.471, 14.472], [-3.148, 4.474, 14.484], [-4.018, 7.048, 14.491], [-3.994, 12.159, 14.47], [0.799, 1.914, 14.517], [0.775, 7.03, 14.491], [-0.192, 12.663, 16.737], [2.106, 15.604, 16.815], [-0.598, 17.164, 16.909], [-2.501, 14.759, 16.797], [-1.079, 20.041, 16.932], [-4.058, 17.445, 16.905], [-5.561, 19.935, 17.323], [-7.944, 17.015, 17.29], [-6.447, 22.867, 17.098], [-8.703, 19.987, 17.094], [-1.062, 11.192, 19.756], [1.125, 13.876, 19.506], [-2.069, 14.258, 19.781], [0.419, 16.966, 19.774], [-2.831, 17.389, 19.773], [-5.29, 14.946, 19.835], [-6.325, 17.98, 19.823], [-3.845, 20.369, 19.867], [-7.275, 21.088, 19.788], [-4.934, 23.512, 19.805], [0.744, 11.881, 22.37], [3.12, 14.441, 22.37], [-0.206, 14.953, 22.37], [-2.582, 12.393, 22.37], [-1.157, 18.025, 22.37], [-3.533, 15.465, 22.37], [-4.483, 18.537, 22.37], [-6.859, 15.977, 22.37], [-5.434, 21.61, 22.37], [-7.81, 19.049, 22.37], [-0.866, 13.009, 25.069], [1.51, 15.569, 25.069], [-1.816, 16.081, 25.069], [-4.192, 13.521, 25.069], [-2.767, 19.154, 25.069], [-5.143, 16.594, 25.069], [-6.093, 19.666, 25.069], [-3.717, 22.226, 25.069], [-7.044, 22.738, 25.069], [-9.42, 20.178, 25.069]]}, "notes_on_the_results": {"warnings": ["The first layer's atoms have moved sideways against one another by 0.7 Å in rms, so that layer has turned or rearranged under the rest of the film, and the results are for that structure. In PET-MAD this placing takes 0.25 J/m² to part, against a median of 0.24 for all 16."]}, "run_times": ["search of a film's placings with PET-MAD (160 atoms): 143 s on 16 vCPUs (AMD EPYC).", "r²SCAN+rVV10 relaxation of a slab, 5 runs (40 to 160 atoms): 40 to 972 s each on 16 vCPUs (AMD EPYC, Intel Xeon).", "r²SCAN+rVV10 levels of a slab (160 atoms): 67 s on 16 vCPUs (AMD EPYC)."]}